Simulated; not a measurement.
{"formula": "TeS2", "space_group": "P-3m1", "property": "effective masses", "method": {"name": "r²SCAN+rVV10 without spin–orbit coupling or phonons, as the bare bands' conductivity masses, averaged over each edge's carriers at 300 K", "program": "Our DFT code and BoltzTraP2 26.3.1", "known_error": "In our tests against HSE06 with spin–orbit coupling, r²SCAN's mean masses were 8% off for the electrons of 12 semiconductors and 13% off for the holes of nine, which were mostly too light."}, "notes": ["A carrier's mass is the harmonic mean over directions.", "The distance to the next band is the least at one k-point, among the states within 0.1 eV of the edge.", "Spin–orbit coupling on its heavy atoms can change the masses markedly."], "caution": "The crystal's structure or ground state is in some doubt; see the notes after the results.", "structure": {"cell": {"a": 3.795, "c": 5.901}, "sites": [["Te", "1a", 0, 0, 0], ["S", "2d", "1/3", "2/3", 0.2624]], "relaxed_in": "r²SCAN+rVV10", "starting_structure": "a calculated one from the Open Quantum Materials Database"}, "values": {"electron_mass_mₑ": 0.19, "electron_masses_by_direction_mₑ": {"in the ab plane": 0.14, "along c": 0.56}, "electron_density_of_states_mass_mₑ": 0.21, "effective_density_of_conduction_states_at_300_K_per_cm3": 2.3e+18, "conduction_bottom_at": "A", "distance_to_the_next_conduction_band_eV": 0.87, "hole_mass_mₑ": 0.55, "hole_masses_by_direction_mₑ": {"in the ab plane": 0.58, "along c": 0.5}, "hole_density_of_states_mass_mₑ": 1.0, "effective_density_of_valence_states_at_300_K_per_cm3": 2.5e+19, "valence_top_at": "H", "distance_to_the_next_valence_band_eV": 1.23}, "ground_state": {"method": "r²SCAN+rVV10", "program": "our DFT code", "energy_above_hull_meV_per_atom": 85, "magnetic_order": "none"}, "repeats": [{"of": "a calculation of effective masses", "report": ["Carrier masses, on the structure that our DFT code relaxed, by BoltzTraP2 on VASP's bands in r²SCAN+rVV10 without spin–orbit coupling, whose gap is 0.38 eV. They are averaged over the carriers in all of a band edge's valleys at 300 K, with one relaxation time.", "Electrons, whose edge lies at A: 0.14 mₑ in the ab plane and 0.56 along c, with a harmonic mean of 0.19. Their density-of-states mass, with all bands and valleys, is 0.20 mₑ. At the edge's own wavevector, the next band lies 0.95 eV higher. Among the states within 0.1 eV of the edge, that vertical distance falls to about 0.87 eV.", "Holes, whose edge lies at H: 0.58 mₑ in the ab plane and 0.51 along c, with a harmonic mean of 0.56. Their density-of-states mass, with all bands and valleys, is 0.98 mₑ. At the edge's own wavevector, the next band lies 1.50 eV lower. Among the states within 0.1 eV of the edge, that vertical distance falls to about 1.21 eV.", "Each run chooses its own uniform k-mesh, which here has 847 points, so part of any difference from another run may be the mesh's."], "run_times": {"this_calculation": ["BoltzTraP2, band interpolation and Boltzmann transport (3 atoms, 2 bands, 589 irreducible k-points): 10 s on 4 vCPUs (AMD EPYC)."]}}], "notes_on_the_results": {"notes": ["The remaining notes are on the crystal's structure and ground state.", "Another structure of this formula, one built by analogy with a form of TeSe₂, in space group C2, whose strongest bonds, judged by their lengths, form chains, lies 33 meV per atom below the crystal.", "In r²SCAN+rVV10, a gap as narrow as this crystal's is often half the real one, or less."]}, "run_times": {"this_property": ["Our DFT code, r²SCAN+rVV10 single point with band energies, 5 runs (3 atoms, 384 k-points): from 8 s (bands at 94 k-points) to 13 s (bands at 320 k-points) on 4 vCPUs, summing to 50 s.", "BoltzTraP2, band interpolation and Boltzmann transport (3 atoms, 2 bands, 589 irreducible k-points): 10 s on 4 vCPUs (AMD EPYC).", "Together these used 4.0 vCPU-minutes."]}}